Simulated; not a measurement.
{"formula": "BaZrPt", "space_group": "P4/nmm", "property": "electric field gradients and quadrupole couplings", "method": {"name": "r²SCAN", "program": "dft", "known_error": "These runs use's own PAW data, which differ from the ground state's."}, "notes": ["The gradients are for atoms at rest. Vzz is the tensor's principal value of largest size. A coupling is the size of eQVzz/h, for the isotope's tabulated quadrupole moment Q (Stone, IAEA, INDC(NDS)-0833, 2021).", "Spin–orbit coupling is left out, which can move the gradients at and beside Pt. In our tests it moved some heavy elements' by next to nothing, and Bi's in Bi₂Se₃ by over half.", "We haven't compared a gradient at Pt with measurement, so the known error doesn't cover it."], "caution": "Some of these results are doubtful; see the notes after them.", "structure": {"origin_choice": 2, "cell": {"a": 4.822, "c": 7.442}, "sites": [["Ba", "2c", 0.25, 0.25, 0.3759], ["Zr", "2a", 0.75, 0.25, 0], ["Pt", "2c", 0.25, 0.25, 0.8356]], "relaxed_in": "r²SCAN", "starting_structure": "a calculated one from the Alexandria database"}, "values": {"sites": {"Ba": {"Vzz_1e21_V_per_m2": -5.83, "asymmetry": 0.0, "isotope": "137Ba", "quadrupole_coupling_size_MHz": 33.3, "highest_NQR_line_MHz": 16.6}, "Zr": {"Vzz_1e21_V_per_m2": 7.28, "asymmetry": 0.0, "isotope": "91Zr", "quadrupole_coupling_size_MHz": 31.0, "highest_NQR_line_MHz": 9.29}, "Pt": {"Vzz_1e21_V_per_m2": -10.5, "asymmetry": 0.0, "Vzz_axis": "along c"}}}, "ground_state": {"method": "r²SCAN", "program": "dft", "energy_above_hull_meV_per_atom": null, "magnetic_order": "none"}, "notes_on_the_results": {"notes": ["By Löwdin's projections in the DFT code, Pt's d orbitals hold 8.90 electrons, and dxy + dx²−y² − (dxz + dyz)/2 − dz² is −0.10, with z along the axis of Vzz. These counts move charge from anions to cations, so they compare only between sites with like neighbours, and to about 0.03 electron. A positive imbalance makes Vzz more positive, but uneven p orbitals, which aren't counted, often outweigh it.", "The gradient at Pt is what is left of large parts that cancel.", "At Ba and Zr, a coarser mesh of k-points may change the gradient by up to a quarter, or by 0.04 × 10²¹ V/m² where it is small.", "The remaining notes are on the crystal's structure and ground state.", "We don't give the energy above the hull, which is in doubt."]}, "run_times": {"this_property": ["r²SCAN single point with electric field gradients (6 atoms, 2,268 k-points): 2.2 min on 4 vCPUs (Intel Xeon).", "r²SCAN single point with electric field gradients on a coarser k-mesh as a check (6 atoms, 1,210 k-points): 18 s on 4 vCPUs (Intel Xeon).", "r²SCAN single point (6 atoms, 500 k-points): 29 s on 4 vCPUs (Intel Xeon).", "Together these used 12 vCPU-minutes."]}}